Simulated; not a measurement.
{"formula": "YBiCr2O8", "space_group": "F222", "property": "relaxed structure and formation energy", "method": {"name": "r²SCAN+U (U = 1 eV on Cr)", "program": "dft", "known_error": "On oxides and halides with a U in our tests, it missed measured formation enthalpies by 0.03 eV per atom and volumes by 1% on average. Its competing phases and elements may have used any of our builds. Put on one zero, their energies agreed within 0.13 meV per atom in nine of ten, but about one magnetic run in fifty ended in another state."}, "notes": ["A learned potential took the relaxation's first steps, and DFT finished it. No distortion of lower symmetry was looked for, except any that an order of spins or orbitals brings, so the crystal may be unstable against one.", "The values with spin–orbit coupling rest on a further run, with no atom moved and the spins started along c. All the others leave it out. In our tests on four compounds of Pb, formation energies lay 0.12 eV per atom below measured enthalpies on average without the coupling, and 0.03 below with it.", "The hull is built from a list of measured and predicted phases of these elements, in the same method. Most of those were relaxed by a learned potential and then loosely by DFT, which in a few left the potential's cell as it was.", "The energies of the metals with a U, and of O₂, F₂ and Cl₂, each have a shift that is fitted to measured formation enthalpies.", "A label such as Cr1 counts that element's sites, in the structure's order.", "Our list of phases has no other structure of this formula, so none was compared.", "r²SCAN+U can choose the wrong magnetic order, or give one to a crystal that really has none.", "With a U, an order of the d orbitals can distort a crystal far more than it really does."], "caution": "Some of these results are doubtful; see the notes after them.", "structure": {"cell": {"a": 6.331, "b": 10.078, "c": 10.277}, "sites": [["Y", "4a", 0, 0, 0], ["Bi", "4c", 0.25, 0.25, 0.25], ["Cr", "4b", 0, 0, 0.5], ["Cr", "4d", 0.25, 0.25, 0.75], ["O", "16k", 0.081, 0.1597, 0.8431], ["O", "16k", 0.1753, 0.093, 0.4147]], "relaxed_in": "r²SCAN+U (U = 1 eV on Cr)", "before_relaxation": {"source": "a calculated one, made by putting other elements into a structure from the Materials Project or the Crystallography Open Database and relaxing it with the learned potential PET-OMat", "space_group": "I-4m2", "cell": {"a": 7.267, "c": 6.383}, "sites": [["Y", "2a", 0, 0, 0], ["Bi", "2c", 0, 0.5, 0.25], ["Cr", "2b", 0, 0, 0.5], ["Cr", "2d", 0, 0.5, 0.75], ["O", "8i", 0.1778, 0, 0.6781], ["O", "8i", 0.3169, 0, 0.0778]]}}, "values": {"formation_energy_eV_per_atom": -2.205, "energy_above_hull_meV_per_atom": 48, "band_gap_eV": 0.17, "gap_is_direct": false, "least_direct_gap_eV": 0.31, "density_g_per_cm3": 5.37, "volume_Å3_per_atom": 13.66, "magnetic_order": "ferromagnetic", "kind_of_order_is_decided_in_this_method": true, "net_moment_μB_per_formula_unit": 2.0, "formation_energy_with_spin_orbit_eV_per_atom": -2.159, "band_gap_with_spin_orbit_eV": 0.14, "dimensions_of_bonding": 3, "is_polar": false, "nearest_neighbours_Å": {"Cr–O": 1.7, "Y–O": 2.34, "Bi–O": 2.37}, "neighbours": {"Y": "8 O (4 at 2.34 and 4 at 2.42 Å) [distorted YO₈ triangular dodecahedron]", "Bi": "8 O (4 at 2.37 and 4 at 2.48 Å)", "Cr1": "4 O at 1.70 Å [CrO₄ tetrahedron, angles 98 to 118°]", "Cr2": "4 O at 1.70 Å [CrO₄ tetrahedron, angles 102 to 115°]", "O1": "1 Cr at 1.70 Å, 1 Y at 2.34 Å and 1 Bi at 2.48 Å", "O2": "1 Cr at 1.70 Å, 1 Bi at 2.37 Å and 1 Y at 2.42 Å"}, "shortest_distances_of_other_pairs_Å": {"Y–Cr": 3.17, "Bi–Cr": 3.17, "Y–Bi": 3.93, "Cr–Cr": 3.93}, "lowest_mixture_of_other_formulas": [{"formula": "Y2Cr3O12", "space_group": "Pba2", "share_of_atoms": 0.472, "formation_energy_eV_per_atom": -2.413, "structure_is_by_analogy": true}, {"formula": "Bi6Cr2O15", "space_group": "Ccc2", "share_of_atoms": 0.319, "formation_energy_eV_per_atom": -1.566, "structure_is_from": "the Materials Project"}, {"formula": "YCrO3", "space_group": "Pnma", "share_of_atoms": 0.139, "formation_energy_eV_per_atom": -3.226, "structure_is_from": "the Materials Project"}, {"formula": "Cr2O3", "space_group": "R-3c", "share_of_atoms": 0.069, "formation_energy_eV_per_atom": -2.375, "structure_is_from": "the Materials Project"}], "energy_above_that_mixture_meV_per_atom": 48}, "notes_on_the_results": {"notes": ["The crystal's relaxation began in space group I-4m2 with 12 atoms in the primitive cell, and didn't keep that symmetry.", "Through its 8 O, Y shares edges with 4 Bi and 2 Cr, and corners with 4 Cr. Through its 8 O, Bi shares edges with 4 Y and 2 Cr, and corners with 4 Cr. Through its 4 O, Cr1 shares edges with 2 Y, and corners with 4 Bi. Through its 4 O, Cr2 shares edges with 2 Bi, and corners with 4 Y.", "The formation energy is relative to hcp Y (ferromagnetic in r²SCAN, unlike the real metal; the moments lower that metal by about 40 meV per Y atom), rhombohedral Bi, Cr's fitted energy and O₂'s fitted energy.", "Occupations of the d shells' natural orbitals, out of 1 for each spin, with U = 1 eV on Cr: Cr1, majority 0.95, 0.45, 0.44, 0.40, 0.39 and minority 0.39, 0.37, 0.35, 0.32, 0.25; Cr2, majority 0.94, 0.48, 0.42 × 2, 0.38 and minority 0.37, 0.36, 0.35, 0.32, 0.25.", "The electrons with a U may settle in several states, and this is the lowest that a search found in this cell. The orbitals with a U have less symmetry than the starting structure, and the atoms were free to follow.", "The band gap is indirect, from the zone-boundary point k = (0, 1, 1) to a point near k = (0.26, 0.04, 0.41). Both edges of the gap belong to the majority spin. The least direct gap within one spin lies at a point near k = (0.11, 0.04, 0.04). Here k is in the reciprocal axes of the conventional cell.", "Spin–orbit coupling changes the gap by at most a third, and on average narrows the direct gaps by under a third of the least one, so the bands are taken not to be inverted by it.", "In our tests on oxides of tetravalent or pentavalent Cr, so narrow a gap in r²SCAN with a U was typically a quarter of HSE06's. So it may be several times too narrow, though the only one that we could set against measurement was too wide."]}, "run_times": {"relaxation_and_ground_state": ["r²SCAN+U single point, 17 runs (12 atoms): from 7 s (32 k-points, spin-polarised, light settings) to 77 s (4×4×4 k-mesh, spin-polarised) on 4 vCPUs (AMD EPYC), summing to 9.1 min.", "r²SCAN+U single point, 10 runs (spin-polarised): from 22 s (24 atoms, 54 k-points, light settings) to 78 s (48 atoms, 64 k-points) on 16 vCPUs (AMD EPYC), summing to 6.6 min.", "r²SCAN+U search for the lowest filling of the orbitals, 3 runs (12 atoms, 3×3×3 k-mesh, spin-polarised, light settings): 9 s to 2.7 min each on 4 vCPUs (AMD EPYC), summing to 4.5 min.", "r²SCAN+U relaxation, 6 runs (spin-polarised): from 18 s (12 atoms, 5×5×5 k-mesh, 4 steps) to 77 s (24 atoms, 128 k-points, 7 steps) on 16 vCPUs (AMD EPYC), summing to 3.2 min.", "r²SCAN+U single point with band energies, 3 runs (12 atoms, 256 k-points, spin-polarised): from 15 s (bands at 44 k-points) to 32 s (bands at 151 k-points) on 16 vCPUs (AMD EPYC), summing to 65 s.", "r²SCAN+U single point with band energies (12 atoms, 72 k-points, bands at 19 k-points, spin-polarised): 18 s on 4 vCPUs (AMD EPYC).", "r²SCAN+U+SOC single point with band energies, 2 runs (12 atoms, 72 k-points): 53 s (bands at 19 k-points) and 3.4 min (with a search for the band edges over many further k-points) on 16 vCPUs (AMD EPYC).", "Together these used 4.9 vCPU-hours."]}}